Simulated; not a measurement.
{"subject": "Diffusion of one Bi adatom on bare MgO(100)", "series": ["Adatoms on bare MgO(100), in which the adatom changes", "Bi adatoms on bare faces of compounds and semiconductors, in which the substrate changes"], "substrate": "The cell has Mg₄₈O₄₈ and one adatom, in 11.87 × 11.87 Å at 90°, and is 19.7 Å high. The slab was cut from the bulk crystal, with 3 planes, of which the lowest is held. Its back is bare. Its lattice constants are r²SCAN+rVV10's. The clean slab was relaxed in each semilocal method, also from one random shake, which found nothing lower by over 0.02 eV.", "method": {"r²SCAN+rVV10": "Plane-wave PAW in the DFT code, with a cutoff of 570 eV (the middle of a smooth one), 2 × 2 k-points shifted off Γ, Gaussian smearing of 0.01 eV extrapolated to zero, and a dipole correction. Spin is collinear, with a free moment. Each site and saddle is converged to 0.03 eV/Å on DFT's own forces, and each saddle's DFT curvature along its path is negative or nearly zero, unless a doubt says otherwise. Forces had an SCF tolerance of 1e-6 eV an atom, which is looser than the default. Each energy had the default, and the program's search for lower electronic states.", "rev-vdW-DF2": "Converged in the same way in the same cell, with a cutoff of 510 eV. r²SCAN+rVV10's points didn't give its barriers, so it had a search of its own, from those paths.", "PBEsol": "Converged in the same way in the same cell, with a cutoff of 510 eV. r²SCAN+rVV10's points didn't give its barriers, so it had a search of its own, from those paths.", "HSE06+D3(BJ)": "Single points on r²SCAN+rVV10's structures, at 510 eV, with the search for lower electronic states. D3 has its published weights, under which its coefficients can jump along a path, so the barriers are HSE06's without it. Only each route's highest saddle was repeated.", "search": "The learned potential PET-MAD-S v1.6.0 and then PET-OMat-S v1.0.0, corrected to this case's 87 r²SCAN+rVV10 points, proposed the structures. From 6 unlike places it found 5 sites and traced 5 paths between sites. Exchange with the surface's atoms isn't covered. Every energy here is DFT's, but which sites a saddle joins, and the stability of each point in other directions, rest on that corrected potential. Routes that stop at a minimum beneath the surface weren't sought.", "left_out": "The energies have no zero-point or thermal part, and no spin–orbit coupling. The cell is neutral, and the surface has no defects but those named."}, "known_errors": ["Against 87 measured barriers on flat faces, mostly of metals, r²SCAN+rVV10's median error is 26% (0.08 eV), more often too high than too low, which misses our mark of 20%. Between cases that share an adatom or a substrate and differ by over 0.1 eV, it has the right order in 169 of 186 pairs, with a mean error of 47% of the mean difference. The measurements have errors too, and those of different laboratories sometimes differ severalfold. Only 9 of them aren't on metals (Ge(001), Si(001), TiO2(110), graphene), and there the median error is 31% (0.09 eV), or 26% in PBEsol.", "Against 26 measured adsorption energies of metal atoms, nearly all on metals, r²SCAN+rVV10's median error is 26% (0.53 eV; always guessing the measured median gives 15%), and it binds too strongly in 21. That misses our mark of 10%.", "A harder search from other starts, begun on another potential, was made for 19 random cases of this sort (4 slower ones, on the less symmetric faces above all, had not ended, and may do worse). It changed 1 of 18 barriers by over 0.03 eV (+0.12 eV), and 3 more had a value in only one of the searches. Rearranged structures are only met by chance, and it met one over 0.1 eV below the usual search's lowest in 4 of those cases. In one its lowest site was 0.1 eV (3%) lower.", "Thicker or wider slabs of this sort weren't tried with an adatom."], "meanings": "An adsorption energy is from the clean slab and the free atom, and is negative where the atom binds. A barrier for hopping is the highest saddle on the lowest route that was found from the adatom's lowest site to a copy of it, less that site's energy. A structure counts as rearranged, and not as a site, if an atom of the slab has left its place, or if the adatom lies over 2 Å below where it would touch the slab from above (by covalent radii).", "doubts": ["Some of these results are doubtful; see the notes after them."], "energies_eV": {"barrier for hopping, in the easiest direction": {"r²SCAN+rVV10": 0.079, "rev-vdW-DF2": 0.225, "HSE06": 0.056}, "adsorption energy": {"r²SCAN+rVV10": -0.406, "rev-vdW-DF2": -0.526, "PBEsol": -0.538, "HSE06+D3(BJ)": -0.689}}, "not_found": ["PBEsol has no barrier for hopping in the easiest direction, as it didn't converge on a saddle at the top of the path."], "agreement_between_methods": ["The barrier for hopping spans 0.169 eV among these 3 methods, or 141% of their mean size.", "The adsorption energy spans 0.283 eV among these 4 methods, or 52% of their mean size.", "They agree on the sign of each energy that more than one of them gives."], "rates_per_second": {"about": "At 25, 100, 250 and 400 °C, for crossing one copy of that saddle from the site that its barrier counts from, by transition-state theory with no tunnelling or recrossing. The prefactors haven't been checked against measurements, and an error of 0.1 eV in a barrier changes a rate 49-fold at 25 °C and 5.6-fold at 400 °C.", "hopping, in the easiest direction": {"prefactor": "6.2e12, 7.8e12, 1.1e13, 1.4e13 (assumed to be kT/h, so these rates may be tenfold off or more)", "note": "The barrier is under 3 kT from 25 °C in HSE06, and from 100 °C in r²SCAN+rVV10. The motion is then no longer by separate hops, and the rate is only a scale.", "r²SCAN+rVV10": "2.9e11, 6.7e11, 1.9e12, 3.6e12", "rev-vdW-DF2": "9.8e8, 7.1e9, 7.4e10, 2.9e11", "HSE06": "7.0e11, 1.4e12, 3.1e12, 5.3e12", "fastest_over_slowest": "7.2e2, 1.9e2, 42, 18"}}, "routes_in_r²SCAN+rVV10": {"barrier for hopping, in the easiest direction": "Routes of this height span the whole plane. On the corrected potential one of them has 1 move, of 3.0 Å, and advances by (-3.0, 0.0) Å."}, "sites_and_saddles_in_r²SCAN+rVV10": {"lowest site": {"nearest_neighbours_A": "1 O at 2.29, 2 Mg at 3.19, 2 Mg at 3.26", "height_over_the_clean_slab's_outermost_atom_A": 2.38, "most_displaced_atom_of_the_slab": "Mg, by 0.10 Å", "adatom's_Bader_charge_e": -0.18, "adatom's_Hirshfeld_moment_muB": 0.8, "cell's_moment_muB": 1.0, "highest_filled_and_lowest_empty_level_at_the_sampled_k_points_from_the_vacuum_eV": {"r²SCAN+rVV10": [-3.83, -3.15], "HSE06+D3(BJ)": [-4.07, -2.93]}, "atoms_around_the_adatom_A": "Bi 0.00 0.00 0.00; O 0.00 0.00 -2.29; Mg -1.52 1.53 -2.35; Mg 1.53 -1.52 -2.35; Mg -1.53 -1.54 -2.42; Mg 1.54 1.54 -2.42; O -2.96 -0.01 -2.40; O -0.01 -2.97 -2.40; O 0.02 2.97 -2.40; O 2.97 0.01 -2.40"}, "saddle of the hop": {"energy_over_the_lowest_site_eV": 0.079, "nearest_neighbours_A": "1 O at 3.18, 1 Mg at 3.50, 1 Mg at 3.57, 1 O at 3.80, 1 Mg at 4.08, 1 Mg at 4.16", "height_over_the_clean_slab's_outermost_atom_A": 3.08, "most_displaced_atom_of_the_slab": "Mg, by 0.01 Å", "adatom's_Bader_charge_e": -0.04, "adatom's_Hirshfeld_moment_muB": 2.62, "cell's_moment_muB": 3.0, "highest_filled_and_lowest_empty_level_at_the_sampled_k_points_from_the_vacuum_eV": {"r²SCAN+rVV10": [-4.84, -3.02], "HSE06+D3(BJ)": [-5.14, -2.96]}, "adatom's_rough_share_of_the_motion_along_the_path": 0.98, "atoms_around_the_adatom_A": "Bi 0.00 0.00 0.00; O 0.76 -0.09 -3.09; Mg -0.74 1.40 -3.12; Mg -0.74 -1.58 -3.12; O -2.22 -0.09 -3.08; Mg 2.24 1.40 -3.12; Mg 2.24 -1.58 -3.12"}, "other site 1": {"energy_over_the_lowest_site_eV": 0.074, "nearest_neighbours_A": "1 O at 3.11, 1 Mg at 3.66, 1 Mg at 3.77, 1 Mg at 3.78, 1 Mg at 3.89", "height_over_the_clean_slab's_outermost_atom_A": 3.09, "most_displaced_atom_of_the_slab": "Mg, by 0.01 Å", "adatom's_Bader_charge_e": -0.03, "adatom's_Hirshfeld_moment_muB": 2.62, "cell's_moment_muB": 3.0, "highest_filled_and_lowest_empty_level_at_the_sampled_k_points_from_the_vacuum_eV": {"r²SCAN+rVV10": [-4.76, -2.99]}, "atoms_around_the_adatom_A": "Bi 0.00 0.00 0.00; O 0.14 -0.13 -3.10; Mg -1.35 1.36 -3.13; Mg -1.35 -1.63 -3.13; Mg 1.64 1.36 -3.13; Mg 1.64 -1.63 -3.13; O -2.82 -0.13 -3.09; O 0.14 2.83 -3.09"}, "other site 2": {"energy_over_the_lowest_site_eV": 0.083, "nearest_neighbours_A": "1 O at 3.24, 1 Mg at 3.43, 1 Mg at 3.85, 1 Mg at 3.93", "height_over_the_clean_slab's_outermost_atom_A": 3.13, "most_displaced_atom_of_the_slab": "Mg, by 0.01 Å", "adatom's_Bader_charge_e": -0.03, "adatom's_Hirshfeld_moment_muB": 2.64, "cell's_moment_muB": 3.0, "highest_filled_and_lowest_empty_level_at_the_sampled_k_points_from_the_vacuum_eV": {"r²SCAN+rVV10": [-4.9, -2.99]}, "atoms_around_the_adatom_A": "Bi 0.00 0.00 0.00; O -0.63 0.51 -3.14; Mg 0.87 -0.98 -3.17; Mg 0.86 2.00 -3.17; Mg -2.11 -0.98 -3.17; O 2.34 0.51 -3.14; O -0.62 -2.46 -3.14"}}, "in_the_other_searches": {"rev-vdW-DF2": {"lowest site": {"nearest_neighbours_A": "1 O at 2.32, 2 Mg at 3.21, 1 Mg at 3.28, 1 Mg at 3.29", "size_of_the_adatom's_moment_muB": 0.79}, "saddle of the easiest hop": {"nearest_neighbours_A": "1 O at 3.21, 1 Mg at 3.56, 1 Mg at 3.61, 1 O at 3.87, 1 Mg at 4.10, 1 Mg at 4.15", "size_of_the_adatom's_moment_muB": 2.6}}, "PBEsol": {"lowest site": {"nearest_neighbours_A": "1 O at 2.28, 2 Mg at 3.17, 1 Mg at 3.24, 1 Mg at 3.25", "size_of_the_adatom's_moment_muB": 0.78}}}, "clean_surface": {"band_edges_on_a_Γ_centred_2x2_mesh_from_the_vacuum_eV": {"r²SCAN+rVV10": [-5.46, -1.36], "HSE06+D3(BJ)": [-6.11, -1.22]}, "the_same_at_the_k_points_of_the_adatom's_runs,_which_can_miss_the_edges": {"r²SCAN+rVV10": [-5.54, -1.15], "HSE06+D3(BJ)": [-6.19, -1.01]}}, "free_atom": {"moment_muB": {"r²SCAN+rVV10": 3.0, "rev-vdW-DF2": 3.0, "PBEsol": 3.0, "HSE06+D3(BJ)": 3.0}}, "notes_on_the_results": {"doubts": ["The search in rev-vdW-DF2 ended with a site or path that DFT hadn't converged and that might change a barrier.", "At the saddle of the hop the curvature along the estimated path is +0.14 eV/Å² in r²SCAN+rVV10 and +0.31 eV/Å² in rev-vdW-DF2, so it may be a shallow dip beside a slightly higher saddle.", "In r²SCAN+rVV10, rev-vdW-DF2 and HSE06+D3(BJ) the spin differs between a site and its saddle. The barrier assumes that it changes freely, and a crossing of the two states elsewhere on the path could lie higher."]}, "run_times": ["r²SCAN+rVV10 relaxation of a clean slab (96 atoms): 101 s on 16 vCPUs (AMD EPYC).", "search for sites and paths on the learned potential PET-MAD-S v1.6.0 (97 atoms): 112 s on 8 vCPUs (AMD EPYC).", "r²SCAN+rVV10 single points that steer the search in the DFT code, 8 runs (97 atoms): 12 to 28 s each on one H100.", "search for sites and paths on the learned potential PET-OMat-S v1.0.0, corrected to the DFT points so far, 26 runs (97 atoms): 152 to 1,190 s each on 8 vCPUs (AMD EPYC, Intel Xeon).", "r²SCAN+rVV10 points that settle a minimum, and its search for lower states, in the DFT code, 3 runs (97 atoms): 69 to 163 s each on one H100.", "r²SCAN+rVV10 points that settle a saddle, and its search for lower states, in the DFT code, 5 runs (97 atoms): 72 to 255 s each on one H100.", "r²SCAN+rVV10 single point of a clean slab, with the search for lower states, in the DFT code (96 atoms): 78 s on 16 vCPUs (AMD EPYC).", "r²SCAN+rVV10 states of a free atom in the DFT code (1 atoms): 66 s on 8 vCPUs (AMD EPYC).", "r²SCAN+rVV10 single point of a clean slab, for its band edges, in the DFT code (96 atoms): 11 s on one H200.", "r²SCAN+rVV10 single points for the adatom's vibrations in the DFT code, 2 runs (97 atoms): 28 to 42 s each on one H100.", "rev-vdW-DF2 relaxation of a clean slab, 2 runs (96 atoms): 23 to 86 s each on 16 vCPUs (AMD EPYC).", "rev-vdW-DF2 single point of a clean slab, with the search for lower states, in the DFT code (96 atoms): 56 s on 16 vCPUs (AMD EPYC).", "rev-vdW-DF2 states of a free atom in the DFT code (1 atoms): 38 s on 8 vCPUs (AMD EPYC).", "rev-vdW-DF2 points that settle a minimum, and its search for lower states, in the DFT code, 4 runs (97 atoms): 52 to 76 s each on one H100.", "rev-vdW-DF2 points that settle a saddle, and its search for lower states, in the DFT code, 11 runs (97 atoms): 50 to 202 s each on one H100.", "rev-vdW-DF2 single points that steer the search in the DFT code, 4 runs (97 atoms): 13 to 26 s each on one H100.", "PBEsol relaxation of a clean slab, 2 runs (96 atoms): 11 to 59 s each on 16 vCPUs (AMD EPYC).", "PBEsol single point of a clean slab, with the search for lower states, in the DFT code (96 atoms): 64 s on 16 vCPUs (AMD EPYC).", "PBEsol states of a free atom in the DFT code (1 atoms): 16 s on 8 vCPUs (AMD EPYC).", "PBEsol points that settle a minimum, and its search for lower states, in the DFT code, 3 runs (97 atoms): 33 to 68 s each on one H100.", "PBEsol points that settle a saddle, and its search for lower states, in the DFT code, 17 runs (97 atoms): 43 to 181 s each on one H100.", "PBEsol single points that steer the search in the DFT code, 6 runs (97 atoms): 14 to 30 s each on one H100.", "HSE06+D3(BJ) single point of a clean slab, with the search for lower states, in the DFT code (96 atoms): 37 s on one H200.", "HSE06+D3(BJ) states of a free atom in the DFT code (1 atoms): 33 s on 8 vCPUs (AMD EPYC).", "HSE06+D3(BJ) single point of a clean slab, for its band edges, in the DFT code (96 atoms): 11 s on one H200.", "HSE06+D3(BJ) single points, with the search for lower states, in the DFT code (97 atoms): 96 s on one H100."]}